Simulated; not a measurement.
{"formula": "BaCuF5", "space_group": "Imma", "property": "Bader charges", "method": {"name": "r²SCAN, with Bader's analysis of the density", "program": "our DFT code", "known_error": "In our tests on over 100 crystals, our DFT code's and VASP's mean charges of an element differed by 0.01 e in the median, and by about 0.3 e at most, in perchlorates, where our DFT code's match a calculation with all the electrons."}, "notes": ["Sites are numbered by element in the order of the structure's list, and are given only where an element's atoms differ by 0.05 e or more.", "A Bader charge is not an oxidation state: in a salt it's usually smaller, and in an alloy it also counts how the atoms share the space.", "Our own script averages the atoms' charges, and gives any maximum of the density on a bond between two like atoms of a non-metal or metalloid to those atoms.", "The remaining notes are on the crystal's structure and ground state.", "r²SCAN can choose the wrong magnetic order, or give one to a crystal that really has none."], "caution": "The crystal's structure or ground state is in some doubt; see the notes after the results.", "values": {"mean_charges_e": {"Ba": 1.77, "Cu": 1.77, "F": -0.71}, "charges_of_unlike_sites_e": {"F1": -0.67, "F2": -0.72, "F3": -0.72}, "mean_basin_volumes_Å3": {"Ba": 24.5, "Cu": 7.0, "F": 14.5}}, "structure": {"cell": {"a": 7.636, "b": 7.498, "c": 7.449}, "sites": [["Ba", "4e", 0, 0.25, 0.4646], ["Cu", "4a", 0, 0, 0], ["F", "4e", 0, 0.25, 0.0639], ["F", "8f", 0.245, 0, 0], ["F", "8h", 0, 0.0433, 0.7535]], "relaxed_in": "r²SCAN", "starting_structure": "a calculated one from the Alexandria database"}, "ground_state": {"method": "r²SCAN", "program": "our DFT code", "energy_above_hull_meV_per_atom": 48, "magnetic_order": "antiferromagnetic"}, "notes_on_the_results": {"notes": ["The basins leave out 3% of the cell, where the density is under 0.001 electrons per bohr³.", "The remaining notes are on the crystal's structure and ground state.", "Another structure of this formula, one built by analogy with a form of CuMgF₅, in space group P-1, lies 24 meV per atom below the crystal.", "Without a U, the gap in r²SCAN of a compound with moments on an open d shell can be several times too narrow."]}, "run_times": {"this_property": ["Our DFT code, r²SCAN single point with Bader charges (14 atoms, 192 k-points, spin-polarised): 26 s on 16 vCPUs (AMD EPYC)."]}}